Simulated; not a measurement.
{"formula": "Nb3VMo4", "space_group": "Pmmm", "property": "Bader charges", "method": {"name": "r²SCAN, with Bader's analysis of the density", "program": "our DFT code", "known_error": "In our tests on over 100 crystals, our DFT code's and VASP's mean charges of an element differed by 0.01 e in the median, and by about 0.3 e at most, in perchlorates, where our DFT code's match a calculation with all the electrons."}, "notes": ["A Bader charge is not an oxidation state: in a salt it's usually smaller, and in an alloy it also counts how the atoms share the space.", "Our own script averages the atoms' charges, and gives any maximum of the density on a bond between two like atoms of a non-metal or metalloid to those atoms.", "Electrons between the atoms, as in an electride, count as an atom's unless the density has a maximum there."], "values": {"mean_charges_e": {"Nb": 0.56, "V": 0.67, "Mo": -0.58}, "mean_basin_volumes_Å3": {"Nb": 14.9, "V": 11.4, "Mo": 18.2}}, "structure": {"cell": {"a": 3.189, "b": 4.503, "c": 8.973}, "sites": [["Nb", "1a", 0, 0, 0], ["Nb", "2r", 0, 0.5, 0.2551], ["V", "1c", 0, 0, 0.5], ["Mo", "1f", 0.5, 0.5, 0], ["Mo", "1h", 0.5, 0.5, 0.5], ["Mo", "2s", 0.5, 0, 0.2588]], "relaxed_in": "r²SCAN", "starting_structure": "a calculated one from the Alexandria database"}, "ground_state": {"method": "r²SCAN", "program": "our DFT code", "energy_above_hull_meV_per_atom": 25, "magnetic_order": "none"}, "run_times": {"this_property": ["Our DFT code, r²SCAN single point with Bader charges (8 atoms, 704 k-points): 37 s on 4 vCPUs (AMD EPYC)."]}}